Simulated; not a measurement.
{"formula": "Cu2CdGeS4", "space_group": "Pmn2_1", "property": "relaxed structure and ground state", "method": {"name": "r²SCAN+D3", "program": "dft", "in_general": "The crystal is relaxed with density functional theory in a plane-wave PAW code, using r²SCAN+D3, with spin. That is r²SCAN, a meta-GGA functional, with the D3(BJ) correction for dispersion forces. DFT starts from a learned potential's guess (PET-MAD or PET-OMat) where that lies near the starting structure, and from the starting structure too where the guess goes far. A few collinear magnetic orders are tried wherever a moment survives, and the relaxation keeps the starting symmetry unless such an order lowers it. All this is at 0 K, for perfectly ordered crystals, without zero-point energy, spin–orbit coupling or a Hubbard U. D3 adds an attraction between pairs of atoms, whose strength goes by their elements and their numbers of neighbours. It is used with Becke–Johnson damping and without its three-body term. D4 has one, but its pair terms differ too, since they depend on charges and have other fitted numbers. In the binding between layers, chains or molecules, that difference outweighed the triples in about half of 38 crystals that we compared. For some elements the pairs' strength can change abruptly with the number of neighbours, which put steps of up to 75 meV per atom in the energies of their measured crystals as we scaled the cells. Such steps turned up with Cr, Mn, Fe, Co, Ni, Ge, Mo, Tc, Ru, Pd, In, Sn, W, Re, Tl and Pb, though seldom with some of them."}, "notes": ["The dispersion term of r²SCAN+D3 can change abruptly with an atom's number of neighbours. As we scaled measured crystals' cells, this put steps of up to 5 meV per atom in the energies of some with Ge. We didn't check this crystal or its elements' references for such a step. One could make its cell and energy wrong."], "structure": {"cell": {"a": 7.656, "b": 6.495, "c": 6.261}, "sites": [["Cu", "4b", 0.2491, 0.1723, 0], ["Cd", "2a", 0, 0.3422, 0.4984], ["Ge", "2a", 0, 0.6777, 0.9956], ["S", "2a", 0, 0.3445, 0.9027], ["S", "2a", 0, 0.705, 0.3525], ["S", "4b", 0.2307, 0.8452, 0.8624]], "relaxed_in": "r²SCAN+D3", "starting_structure": "a measured one from the Crystallography Open Database", "before_relaxation": {"space_group": "Pmn2_1", "cell": {"a": 7.692, "b": 6.555, "c": 6.299}, "sites": [["Cu", "4b", 0.248, 0.176, 0], ["Cd", "2a", 0, 0.348, 0.495], ["Ge", "2a", 0, 0.679, 0.99], ["S", "2a", 0, 0.351, 0.894], ["S", "2a", 0, 0.699, 0.338], ["S", "4b", 0.226, 0.844, 0.859]]}}, "values": {"volume_Å3_per_atom": 19.46, "density_g_per_cm3": 4.7, "formation_energy_eV_per_atom": -0.513, "band_gap_eV": 0.88, "least_direct_gap_eV": 0.88, "magnetic_order": "none"}, "measured": ["Measured at an unlisted temperature: a = 7.692 Å, b = 6.555 Å and c = 6.299 Å (Parthé et al., Acta Crystallographica B 25, 1164, 1969; COD 2107119). The relaxed volume is 2.0% smaller. In the measured cell, the relaxed fractional coordinates put every atom within 0.08 Å of its measured place."], "notes_on_the_results": {"notes": ["Relaxed Cu₂CdGeS₄: space group Pmn2_1, 16 atoms in the primitive cell, 19.46 Å³ per atom, 4.70 g/cm³", "Neighbours: Cu has 4 S (2 at 2.28, 1 at 2.29 and 1 at 2.30 Å) [CuS₄ tetrahedron, angles 103 to 115°]. Cd has 4 S (2 at 2.53 and 2 at 2.54 Å) [CdS₄ tetrahedron]. Ge has 4 S at 2.24 Å [GeS₄ tetrahedron, angles 104 to 112°]. S1 has 1 Ge at 2.24 Å, 2 Cu at 2.29 Å and 1 Cd at 2.53 Å. S2 has 1 Ge at 2.24 Å, 2 Cu at 2.28 Å and 1 Cd at 2.53 Å. S3 has 1 Ge at 2.24 Å, 2 Cu at 2.28 and 2.30 Å and 1 Cd at 2.54 Å. The shortest Cu–Cd distance is 3.69 Å, Cu–Ge 3.74 Å, Cd–Ge 3.80 Å and Cu–Cu 3.81 Å.", "Formation energy: −0.513 eV per atom, from fcc Cu (space group Fm-3m), hcp Cd (space group P6_3/mmc), Ge (space group Fd-3m) and orthorhombic S₈ (space group Fddd).", "Magnetism: no moments survive from a start with parallel spins.", "Band gap (r²SCAN+D3): 0.88 eV, direct, at Γ."]}, "run_times": {"this_calculation": ["r²SCAN+D3 single point, 3 runs (16 atoms): from 17 s (36 k-points, spin-polarised) to 24 s (120 k-points) on 4 vCPUs (AMD EPYC), summing to 64 s.", "r²SCAN+D3 relaxation (16 atoms, 72 k-points, 5 steps): 16 s on 16 vCPUs (Intel Xeon).", "r²SCAN+D3 single point with band energies (16 atoms, 72 k-points, bands at 95 k-points): 24 s on 16 vCPUs (Intel Xeon).", "r²SCAN+D3 single point with band energies (16 atoms, 72 k-points, bands at 4 k-points): 36 s on 4 vCPUs (AMD EPYC).", "s-dftd3, D3 dispersion energies at several volumes (16 atoms): 1 s on 4 vCPUs (AMD EPYC).", "Together these used 17 vCPU-minutes."]}}